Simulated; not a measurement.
{"material": "amorphous SiO₂/largely crystalline HfO₂ with an oxide layer of 50% Gd and 50% Ho", "family": "dipole layers between amorphous silica and largely crystalline hafnia", "design": {"dopant": "Ho", "codopant": "Gd", "share": 50}, "added_cations_1e14_per_cm2": {"Gd": 3.63, "Ho": 3.63}, "method": "Learned potentials made this structure. NEP89 quenched the two films, and PET-MAD relaxed them, and then, with every mass set to 25 u, melted the middle of the stack at 5000 K, held it at 3200 K for 4.5 ps, cooled it to 1400 K in 9 ps and then to 100 K, and relaxed it. r²SCAN in VASP at 420 eV (PAW, Γ point, dipole correction) then relaxed it for up to 12 steps, towards 0.12 eV/Å. Atoms tagged 0 stayed where the potentials put them, and those tagged 2 moved as one body. A threshold shift is the vacuum step of a blank, which is the same stack with a layer of HfO₂, less this stack's. The learned potential is poor for open 4f shells, so it melted Y in place of Gd, and only the DFT relaxation tells the two apart. There Gd is trivalent, with its 4f electrons held in the core, so their levels are left out of the gap. The learned potential is poor for open 4f shells, so it melted Y in place of Ho, and only the DFT relaxation tells the two apart. There Ho is trivalent, with its 4f electrons held in the core, so their levels are left out of the gap. Our DFT code has no PAW file of Eu, Gd or Yb with 4f in the core, so VASP calculated these cells. The undoped ones are our DFT code's.", "check_against_measurements": "This method missed its check: for six elements, differences between mean shifts were 0.32 V off, where 0.25 was allowed and predicting no change gives 0.44. That supports a large change's direction, and not its size. The other quantities are unchecked. Measured with Gd alone, in other stacks: about −0.35 V from a cap of unknown dose, though +0.11 V without the gate's silicon overlayer (Caraveo-Frescas et al., Applied Physics Letters, 2012). No measured shift was compared for Ho.", "limits": "There is no silicon channel, gate metal or fixed charge, and the layer was put at the interface by hand. The potentials have no explicit long-range electrostatics. PET-MAD's energies favour large dipoles more than r²SCAN's do, so it probably exaggerates differences between layers. The slab's free faces can set its gap. The melt's height is fixed by an assumed volume for each oxide, which the added thickness mostly repeats.", "note": "This is one small glass. Its step scatters from glass to glass by 0.6 to 1.2 V, depending on the layer, so only the mean of many is a prediction. A state's shares are of its weight inside VASP's PAW spheres, and another division would give other shares.", "caution": "Some of these results are doubtful; see the notes after them.", "zero_of_the_shifts": "The blank only adds HfO₂ to HfO₂, which should shift nothing, yet its vacuum step lies 0.26 ± 0.05 V from that of the stack with no layer, for an unknown cause. So the zero of these shifts is unsure by about that much, and those from the blank were mostly more negative than the measured ones.", "threshold_shift_of_all_cells_V": {"mean": -0.358, "standard_error": 0.07, "cells": 127, "mean_from_the_stack_with_no_layer": -0.099}, "r2SCAN": {"vacuum_step_hafnia_less_silica_eV": -0.93, "slab_gap_eV": 4.283, "highest_filled_state_shares": {"O": 0.92, "Si": 0.0, "Hf": 0.05, "Ho": 0.02, "Gd": 0.01}, "lowest_empty_state_shares": {"O": 0.2, "Si": 0.02, "Hf": 0.49, "Ho": 0.09, "Gd": 0.2}, "threshold_shift_V": -0.439, "largest_force_left_eV_per_angstrom": 0.148, "dopants": {"Gd": {"effective_coordination_number": 5.46, "oxygen_bond_angstrom": 2.318, "share_of_its_oxygens_on_Si": 0.61, "share_of_its_oxygens_on_Hf": 0.52}, "Ho": {"effective_coordination_number": 5.08, "oxygen_bond_angstrom": 2.244, "share_of_its_oxygens_on_Si": 0.43, "share_of_its_oxygens_on_Hf": 0.67}}, "Si_O_Si_bridges": 40, "oxygens_on_one_Si": 16, "O_O_bonds": 0}, "structure_from_the_learned_potentials": {"cell_angstrom": [10.5, 10.5, 29.0], "elements": "O O Si O O O O Si Si O O Si O O O Si O O Si Si Si O O Si O O O Si O O Si Si O O O O O Si Si O O O Si Si O O Si O O Si O O O O O O O O O Si O Si Si O O O O Si Si O O Si Hf O O O Hf Hf O O O Hf O Hf O Hf Hf O O Hf Hf O O O O Hf O O O O Hf Hf O Hf Hf O O O O O O O O O Hf Hf Hf Hf O O O O O Hf O O Hf O O O O Hf O O O Hf Hf O O O Hf O O O O O Ho O Gd O Ho Ho O O Gd O O Gd O O Gd O Ho O", "tags": "10001011101011000110110111110011001110110101000100010101111001010000100011221212111121222222212221121212211211221112122212211111111212221122122111111111111111111111", "positions_angstrom": [[9.958, 0.938, 11.393], [0.514, 7.755, 7.923], [7.578, 5.099, 5.961], [5.448, 2.96, 7.315], [1.135, 9.82, 12.486], [6.96, 9.418, 5.744], [9.653, 7.097, 12.277], [1.082, 0.792, 11.811], [2.813, 0.441, 9.452], [1.35, 4.02, 5.377], [1.996, 6.887, 12.301], [0.034, 3.964, 6.361], [1.599, 1.122, 10.269], [8.357, 3.855, 18.325], [3.249, 5.728, 5.607], [6.077, 6.374, 8.215], [7.47, 6.648, 5.387], [8.32, 4.941, 11.311], [9.011, 1.158, 10.054], [3.808, 7.034, 6.371], [7.708, 3.479, 11.208], [8.362, 2.656, 9.94], [5.039, 7.69, 5.542], [2.082, 9.261, 17.248], [9.832, 6.267, 9.66], [7.748, 2.306, 12.304], [5.759, 9.116, 9.898], [5.129, 4.895, 10.537], [6.71, 7.757, 7.648], [0.316, 5.029, 7.553], [6.458, 0.088, 9.711], [5.79, 9.008, 13.501], [4.504, 6.445, 7.745], [2.979, 3.756, 7.448], [1.69, 1.899, 12.82], [3.574, 10.271, 10.709], [1.572, 1.895, 15.548], [4.164, 3.02, 8.272], [9.69, 5.829, 11.233], [1.826, 4.186, 14.233], [4.05, 3.232, 5.124], [1.856, 5.993, 9.556], [5.555, 2.891, 5.709], [2.178, 2.601, 14.253], [9.461, 0.794, 8.555], [3.743, 1.508, 8.681], [9.966, 0.881, 7.026], [7.991, 10.397, 10.372], [0.534, 10.145, 6.713], [2.902, 4.169, 5.857], [2.411, 9.718, 8.452], [6.025, 6.026, 9.792], [6.595, 4.036, 5.197], [6.093, 3.902, 11.398], [0.008, 2.388, 6.749], [5.79, 1.194, 10.63], [4.634, 8.659, 12.335], [3.904, 5.468, 11.391], [3.501, 7.715, 10.221], [0.559, 6.25, 8.564], [9.084, 4.483, 5.796], [4.414, 8.9, 10.75], [1.488, 8.949, 7.367], [4.423, 3.872, 9.556], [8.576, 0.774, 6.216], [6.12, 1.372, 5.534], [6.996, 5.216, 7.496], [7.029, 0.372, 6.47], [2.685, 6.471, 10.897], [2.605, 8.134, 6.481], [6.599, 0.377, 8.094], [6.583, 7.89, 6.024], [4.066, 3.651, 19.6], [3.076, 9.078, 20.312], [6.476, 5.603, 23.868], [1.557, 0.355, 22.062], [9.564, 7.591, 19.834], [2.668, 9.102, 22.344], [5.837, 4.124, 18.77], [9.334, 3.854, 21.863], [0.018, 9.274, 19.804], [9.06, 4.185, 16.231], [5.717, 1.698, 16.975], [9.8, 4.157, 19.701], [4.034, 2.105, 23.832], [6.931, 8.925, 18.498], [0.082, 0.352, 23.449], [4.087, 0.356, 21.868], [9.282, 2.105, 23.823], [2.671, 2.105, 22.352], [7.918, 5.602, 22.34], [9.281, 5.608, 23.819], [6.477, 9.098, 23.868], [2.51, 0.1, 18.143], [1.225, 2.103, 23.876], [5.332, 0.349, 23.453], [4.084, 3.852, 21.868], [8.168, 2.112, 20.25], [2.886, 9.536, 15.856], [6.803, 3.85, 22.061], [7.118, 5.637, 18.4], [5.331, 7.35, 23.446], [1.766, 6.876, 14.943], [5.332, 3.851, 23.454], [7.92, 2.102, 22.345], [3.226, 5.555, 20.054], [0.546, 8.773, 16.926], [1.554, 3.853, 22.062], [8.183, 5.617, 20.205], [5.069, 9.686, 18.513], [9.332, 7.352, 21.856], [6.804, 0.351, 22.058], [8.489, 2.114, 16.264], [5.339, 1.822, 19.694], [0.632, 5.626, 13.722], [0.079, 3.853, 23.451], [6.984, 2.168, 18.559], [2.668, 5.605, 22.346], [1.224, 5.605, 23.87], [9.336, 0.357, 21.861], [7.09, 9.34, 16.554], [4.082, 7.35, 21.862], [6.477, 2.099, 23.872], [3.87, 0.364, 19.707], [8.353, 7.363, 18.155], [0.248, 2.426, 19.749], [9.684, 0.638, 19.688], [7.94, 0.303, 18.483], [2.838, 2.092, 20.154], [0.216, 5.985, 19.352], [7.915, 8.904, 20.265], [0.079, 7.352, 23.443], [5.711, 7.1, 18.86], [1.551, 7.353, 22.051], [4.034, 9.101, 23.818], [7.918, 9.102, 22.338], [8.359, 2.062, 14.227], [9.481, 3.656, 14.312], [6.802, 7.352, 22.051], [1.226, 9.1, 23.868], [3.842, 7.387, 19.575], [9.283, 9.103, 23.813], [4.032, 5.605, 23.823], [9.09, 0.151, 14.226], [6.484, 2.806, 14.444], [7.108, 4.987, 16.471], [9.178, 10.277, 16.425], [5.681, 0.119, 13.862], [5.403, 1.974, 12.704], [7.229, 8.622, 12.994], [5.153, 3.462, 15.997], [2.732, 8.42, 13.87], [10.394, 0.773, 17.834], [9.939, 5.894, 15.482], [5.083, 10.19, 16.112], [4.954, 8.356, 14.724], [0.322, 4.872, 11.852], [0.923, 6.442, 16.964], [3.835, 2.559, 14.277], [3.386, 3.534, 17.74], [9.166, 9.262, 12.45], [0.224, 4.179, 17.451], [1.475, 2.262, 17.671], [2.687, 7.821, 17.943]]}, "structure_after_r2SCAN": {"cell_angstrom": [10.5, 10.5, 29.0], "elements": "O O Si O O O O Si Si O O Si O O O Si O O Si Si Si O O Si O O O Si O O Si Si O O O O O Si Si O O O Si Si O O Si O O Si O O O O O O O O O Si O Si Si O O O O Si Si O O Si Hf O O O Hf Hf O O O Hf O Hf O Hf Hf O O Hf Hf O O O O Hf O O O O Hf Hf O Hf Hf O O O O O O O O O Hf Hf Hf Hf O O O O O Hf O O Hf O O O O Hf O O O Hf Hf O O O Hf O O O O O Ho O Gd O Ho Ho O O Gd O O Gd O O Gd O Ho O", "tags": "10001011101011000110110111110011001110110101000100010101111001010000100011221212111121222222212221121212211211221112122212211111111212221122122111111111111111111111", "positions_angstrom": [[9.964, 1.033, 11.343], [0.514, 7.755, 7.923], [7.578, 5.099, 5.961], [5.448, 2.96, 7.315], [1.127, 9.918, 12.454], [6.96, 9.418, 5.744], [9.696, 7.125, 12.249], [1.074, 0.883, 11.767], [2.821, 0.438, 9.443], [1.35, 4.02, 5.377], [2.007, 7.041, 12.162], [0.034, 3.964, 6.361], [1.612, 1.145, 10.228], [8.31, 4.147, 18.064], [3.249, 5.728, 5.607], [6.077, 6.374, 8.215], [7.47, 6.648, 5.387], [8.35, 4.94, 11.337], [8.995, 1.221, 10.032], [3.808, 7.034, 6.371], [7.697, 3.494, 11.216], [8.336, 2.711, 9.906], [5.039, 7.69, 5.542], [2.034, 9.465, 16.998], [9.818, 6.283, 9.637], [7.698, 2.277, 12.262], [5.799, 9.141, 9.884], [5.129, 4.931, 10.526], [6.71, 7.757, 7.648], [0.316, 5.029, 7.553], [6.459, 0.124, 9.698], [5.784, 9.023, 13.463], [4.504, 6.445, 7.745], [2.979, 3.756, 7.448], [1.734, 2.01, 12.709], [3.58, 10.255, 10.701], [1.344, 2.072, 15.412], [4.164, 3.02, 8.272], [9.697, 5.846, 11.206], [1.791, 4.328, 14.1], [4.05, 3.232, 5.124], [1.875, 6.003, 9.502], [5.555, 2.891, 5.709], [2.083, 2.736, 14.173], [9.461, 0.794, 8.555], [3.743, 1.508, 8.681], [9.966, 0.881, 7.026], [7.982, 10.458, 10.377], [0.534, 10.145, 6.713], [2.902, 4.169, 5.857], [2.411, 9.718, 8.452], [6.032, 6.061, 9.795], [6.595, 4.036, 5.197], [6.096, 3.958, 11.39], [0.008, 2.388, 6.749], [5.755, 1.257, 10.542], [4.677, 8.602, 12.268], [3.886, 5.499, 11.364], [3.565, 7.716, 10.104], [0.559, 6.25, 8.564], [9.084, 4.483, 5.796], [4.447, 8.893, 10.7], [1.488, 8.949, 7.367], [4.443, 3.898, 9.54], [8.576, 0.774, 6.216], [6.12, 1.372, 5.534], [6.996, 5.216, 7.496], [7.029, 0.372, 6.47], [2.708, 6.52, 10.81], [2.605, 8.134, 6.481], [6.599, 0.377, 8.094], [6.583, 7.89, 6.024], [4.076, 3.917, 19.281], [3.052, 9.366, 20.026], [6.474, 5.879, 23.553], [1.555, 0.631, 21.747], [9.541, 7.822, 19.529], [2.666, 9.378, 22.029], [5.751, 4.393, 18.252], [9.332, 4.129, 21.548], [-0.018, 9.506, 19.497], [9.04, 4.408, 16.01], [5.564, 1.937, 16.777], [9.76, 4.362, 19.426], [4.032, 2.381, 23.517], [6.892, 9.145, 18.25], [0.08, 0.627, 23.134], [4.085, 0.632, 21.553], [9.28, 2.38, 23.508], [2.669, 2.38, 22.038], [7.916, 5.878, 22.025], [9.279, 5.883, 23.504], [6.476, 9.374, 23.554], [2.52, 0.326, 17.847], [1.223, 2.379, 23.561], [5.331, 0.625, 23.138], [4.082, 4.128, 21.554], [8.151, 2.41, 19.927], [2.764, 9.769, 15.572], [6.801, 4.126, 21.746], [7.108, 5.895, 18.085], [5.329, 7.626, 23.131], [1.907, 7.024, 14.789], [5.33, 4.127, 23.139], [7.918, 2.378, 22.031], [3.262, 5.844, 19.741], [0.514, 8.906, 16.709], [1.552, 4.129, 21.748], [8.163, 5.892, 19.9], [5.031, 9.873, 18.334], [9.33, 7.627, 21.542], [6.802, 0.627, 21.744], [8.215, 2.362, 16.25], [5.318, 2.127, 19.37], [0.741, 5.872, 13.559], [0.077, 4.128, 23.137], [7.026, 2.401, 18.178], [2.666, 5.88, 22.031], [1.222, 5.881, 23.555], [9.334, 0.632, 21.546], [7.007, 9.595, 16.332], [4.08, 7.626, 21.547], [6.475, 2.375, 23.557], [3.873, 0.652, 19.436], [8.331, 7.643, 17.852], [0.204, 2.623, 19.5], [9.624, 0.859, 19.423], [7.898, 0.513, 18.246], [2.822, 2.371, 19.827], [0.192, 6.208, 19.113], [7.915, 9.156, 19.983], [0.077, 7.628, 23.129], [5.721, 7.333, 18.607], [1.549, 7.629, 21.737], [4.032, 9.376, 23.504], [7.916, 9.377, 22.023], [8.154, 2.128, 14.236], [9.313, 3.659, 14.194], [6.8, 7.628, 21.736], [1.224, 9.375, 23.554], [3.876, 7.691, 19.321], [9.281, 9.379, 23.499], [4.03, 5.881, 23.509], [9.013, 0.256, 14.185], [6.311, 2.94, 14.29], [7.203, 5.321, 16.162], [9.193, 10.262, 16.295], [5.64, 0.162, 13.686], [5.23, 2.039, 12.6], [7.238, 8.611, 13.016], [5.04, 3.72, 15.847], [2.755, 8.596, 13.719], [10.337, 0.973, 17.571], [10.061, 6.014, 15.27], [4.955, 10.45, 15.948], [4.892, 8.45, 14.678], [0.395, 4.939, 11.77], [1.081, 6.476, 16.832], [3.727, 2.615, 14.301], [3.264, 3.837, 17.47], [9.126, 9.359, 12.4], [0.18, 4.334, 17.297], [1.428, 2.445, 17.521], [2.717, 8.066, 17.682]]}, "notes_on_the_results": {"known_limit": "Where our DFT code holds a lanthanide's 4f shell in the core, it uses pslibrary's PAW files with an added f projector. That projector was set by agreement with VASP, so a repeat in VASP isn't wholly independent. "}, "run_times": ["melt and quench of 2 cells with the learned potential PET-MAD, 64 runs (164 atoms): 2,110 to 5,670 s each on 4 vCPUs (AMD EPYC, Intel Xeon).", "r²SCAN relaxation in VASP, 128 runs (164 atoms): 1,532 to 10,243 s each on 16 vCPUs (AMD EPYC, Intel Xeon).", "HSE06 single point in VASP, 4 runs (164 atoms): 1,679 to 2,540 s each on 16 vCPUs (AMD EPYC, Intel Xeon)."]}